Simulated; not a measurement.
{"material": "amorphous Al₈₃Hf₁₇ oxynitride with 28% N", "nominal_atomic_percent": {"Al": 34.72, "Hf": 7.11, "N": 16.29, "O": 41.88}, "how_its_cells_were_made": "The learned potential PET-MAD-S 1.6 cooled 6 melts of about 98 atoms (starting temperature 3600 to 4000 K) at 80 to 89 K/ps, with its pressure corrected to DFT's, to 45% of their starting temperature, and then to 300 K in a few ps. VASP, in r²SCAN+rVV10 without spin, then relaxed each glass's atoms and volume at 0 K. Springs kept the hot anions from pairing. So fast a quench leaves more disorder than a real glass has, and the composition may really crystallise or unmix.", "cell": "Number 4 of 6. One cell's values scatter about the glass's.", "atoms_in_the_cell": {"Al": 34, "Hf": 7, "N": 16, "O": 41}, "structure": {"method": "A learned potential's quench, last relaxed in r²SCAN+rVV10 by our DFT code.", "cubic_cell_side_angstrom": 10.408, "positions_angstrom": {"Al": [[5.55, 0.55, 7.75], [8.48, 1.46, 8.05], [4.48, 8.29, 9.22], [3.57, 8.82, 1.29], [6.91, 0.52, 10.38], [0.44, 8.92, 1.63], [0.25, 10.38, 4.6], [5.85, 3.21, 10.15], [9.33, 7.89, 3.9], [3.99, 6.3, 3.74], [9.68, 1.31, 0.65], [0.15, 3.67, 1.58], [7.13, 8.07, 8.89], [0.64, 0.89, 7.44], [7.83, 0.06, 5.42], [1.7, 2.78, 4.21], [6.04, 5.42, 7.49], [9.91, 7.08, 9.55], [2.02, 9.05, 8.85], [9.41, 5.18, 3.82], [9.89, 8.8, 7.06], [5.7, 6.12, 0.23], [2.7, 0.49, 5.89], [8.57, 6.53, 1.32], [6.38, 6.52, 4.54], [4.89, 3.67, 4.93], [4.23, 7.85, 6.34], [1.33, 6.43, 1.94], [9.1, 2.57, 3.85], [0.28, 3.5, 6.39], [4.93, 9.38, 4.13], [6.67, 4.36, 2.63], [8.55, 6.69, 6.33], [8.46, 4.36, 8.35]], "Hf": [[3.13, 3.22, 7.18], [1.69, 6.69, 6.87], [5.28, 1.42, 2.4], [3.03, 4.05, 1.1], [6.37, 8.75, 1.88], [0.92, 4.06, 9.22], [3.4, 1.21, 9.61]], "N": [[4.51, 9.93, 2.43], [3.23, 7.79, 7.9], [10.41, 3.71, 4.58], [1.49, 4.74, 7.25], [3.33, 9.55, 10.05], [2.82, 3.21, 9.27], [9.5, 2.96, 7.74], [3.88, 1.18, 7.3], [1.31, 5.04, 0.57], [5.29, 7.67, 3.62], [4.95, 7.71, 0.63], [5.59, 1.43, 9.49], [0.57, 8.02, 8.44], [5.42, 5.03, 3.87], [8.21, 6.49, 4.57], [1.49, 2.11, 6.45]], "O": [[7.15, 0.88, 6.94], [3.79, 2.08, 1.13], [0.02, 9.23, 3.31], [3.12, 6.76, 5.32], [5.02, 4.13, 6.73], [7.03, 9.22, 10.24], [9.35, 4.97, 1.95], [7.91, 3.83, 3.76], [6.86, 4.09, 9.01], [8.35, 1.34, 9.83], [8.28, 7.98, 7.55], [5.34, 2.17, 4.17], [3.13, 3.51, 4.98], [0.2, 6.56, 3.41], [6.54, 10.01, 4.4], [5.68, 9.15, 8.09], [9.72, 5.39, 9.02], [8.2, 7.08, 10.04], [1.62, 0.4, 8.75], [6.92, 5.74, 1.48], [8.22, 7.98, 2.39], [9.54, 2.19, 2.2], [0.04, 10.21, 0.65], [9.51, 0.1, 7.66], [0.15, 2.69, 0.05], [9.06, 9.14, 5.37], [9.17, 1.1, 4.78], [1.06, 9.88, 6.2], [2.04, 8.13, 1.81], [6.35, 3.03, 1.47], [1.79, 0.94, 4.24], [5.89, 6.62, 8.87], [4.78, 4.63, 0.17], [1.68, 3.22, 2.47], [7.78, 5.29, 7.04], [2.95, 5.71, 2.46], [10.27, 7.11, 6.15], [10.3, 7.31, 0.91], [6.93, 0.4, 1.73], [3.87, 9.46, 5.52], [5.72, 6.79, 6.25]]}}, "density": {"method": "The volume that VASP's r²SCAN+rVV10 gave after the learned potential's quench.", "known_error": "It was 4% from the measured density (root mean square) in 45 oxide glasses and dense films.", "g_per_cm3": 4.49}, "thermal_conductivity": {"method": "Calculated by the harmonic theory of Allen and Feldman, in r²SCAN+rVV10 without spin, by our plane-wave PAW DFT code. That relaxed the cell's atoms again at its volume, to 0.003 eV/Å, and found its force constants by perturbation theory, at 500 eV and Γ. They were interpolated to 4×4×4 wavevectors, with the long-ranged forces of the Born charges. A mode's diffusivity sums its couplings to the others by the heat flux, and we gave that sum's delta function a Gaussian's standard deviation of 1.5 meV, which is four spacings of the lower half of the modes. The modes have Bose–Einstein statistics, and the structure is frozen at every temperature. Anharmonicity, the long free paths of sound waves, any electrons' heat and a film's interfaces are left out.", "known_error": "It usually reads low, and it failed its check on films. For about 55 bulk oxide glasses at room temperature, it gave a median 0.8 of the measured value, and 0.65 to 1.1 for eight in ten. About a quarter of those were measured as diffusivities, which we multiplied by our own heat capacities. For 19 oxide and nitride films the median was 0.8 too, but that range was 0.5 to 1.6, and it predicted the changes between one laboratory's films no better than assuming none. In–Zn and In–Ga–Zn oxides read 0.45 to 0.75, and no oxide of Hf or Zr could be checked. Other temperatures are nearly unchecked, and the cold values can be much lower still, as Si₃N₄'s was at 100 K.", "at_300_k_w_per_m_k": 1.15, "along_x_y_and_z_at_300_k_w_per_m_k": [1.12, 1.22, 1.12], "by_temperature_w_per_m_k": {"100 K": 0.421, "150 K": 0.679, "200 K": 0.883, "250 K": 1.04, "300 K": 1.15, "400 K": 1.3, "500 K": 1.38, "600 K": 1.43}}, "dielectric_response": {"method": "Perturbation theory in r²SCAN+rVV10 by our DFT code, on a shifted 2×2×2 mesh, with the ions' part from the harmonic modes at Γ. One soft mode can dominate that part in a cell.", "known_error": "These weren't themselves checked against measurements. In 356 oxide cells both constants were a median 2% above those of a method in VASP, whose static constant erred by about 25% against measured oxides. That one was 1.6 to 1.8 times too high for five of nine films with much La or Zr, and only 0.4 to 0.6 of the four highest measured constants, those of Nb₂O₅, SrTa₂O₆, LaLuO₃ and a bismuth borate.", "electronic_dielectric_constant": 3.56, "static_dielectric_constant": 10.7, "mean_born_charges_e": {"Al": 2.78, "Hf": 4.21, "N": -2.46, "O": -2.06}}, "run_times": ["r²SCAN+rVV10 relaxation, perturbation theory with a field and Allen–Feldman sums in our DFT code (98 atoms): 547 s on 16 vCPUs (AMD EPYC)."]}